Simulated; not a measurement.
{"formula": "YBi(BO3)2", "space_group": "R-3", "property": "orbital make-up of the electronic states", "method": {"name": "r²SCAN, with Löwdin's projections of the states", "program": "our DFT code", "known_error": "In our tests on 61 crystals, our DFT code and VASP agreed within 0.05 eV on a centre and 1 point on a share nine times in ten, but another choice of orbitals often changes a share by 10 to 60% of itself, and typically moves a centre by 0.1 eV, or by 0.3 for an early metal's d and 0.7 for a metal's p."}, "notes": ["Our DFT code projects the states on free atoms' orbitals, made orthogonal by Löwdin's method, and our own script averages over energy, so counts and shares are approximate.", "A shell's centre is the mean energy of the middle 80% of its filled states, over all its element's atoms, and its marks are the means around their 10% and 90% points. Its count includes its share of the bonds, so a formally empty shell has one too.", "What a shell has below the lowest energy that is counted, as in the 2s bands of N, O and F, is left out, so its count can be short.", "Energies are from the valence-band top, and states are counted down to −12 eV, or −17 for Bi 6s. A shell may have gaps between its marks, so its centre is a mean and needn't be a level. Weight in a distant band can pull a mark far out, and the centre too.", "The shares of the highest filled and the lowest empty state are means over any states that are degenerate with them. Those within 0.3 eV can differ, since a flatter band nearby can outweigh that state.", "The rest of the states lies in shells that aren't named, such as most elements' outer s, or in no orbital, as between the atoms. Most metals' empty p shells aren't projected on, so their neighbours' counts and shares take in part of that weight.", "The d shell of Y is wide enough to take in part of the neighbours' states, so its weight in the filled states can be too high.", "These states are calculated without spin–orbit coupling, which would split Bi 6p.", "The remaining notes are on the crystal's structure and ground state.", "With spin–orbit coupling a gap in r²SCAN is usually too narrow, so it needn't be nearer the real one than the gap without."], "values": {"filled_shells": {"Y 4d": {"electrons_per_atom": 1.1, "centre_eV": -3.66, "lower_mark_eV": -6.2, "upper_mark_eV": -1.4}, "Bi 6s": {"electrons_per_atom": 1.9, "centre_eV": -8.16, "lower_mark_eV": -9.9, "upper_mark_eV": -0.5}, "Bi 6p": {"electrons_per_atom": 1.2, "centre_eV": -4.27, "lower_mark_eV": -6.3, "upper_mark_eV": -2.1}, "B 2p": {"electrons_per_atom": 1.0, "centre_eV": -4.77, "lower_mark_eV": -5.8, "upper_mark_eV": -3.2}, "O 2p": {"electrons_per_atom": 4.9, "centre_eV": -3.18, "lower_mark_eV": -6.0, "upper_mark_eV": -1.0}}, "shares_within_0.3_eV_of_the_valence_band_top_percent": {"O 2p": 81, "Bi 6s": 13, "Y 4d": 1, "B 2p": 1, "the rest": 4}, "shares_within_0.3_eV_of_the_conduction_band_bottom_percent": {"Bi 6p": 59, "Y 4d": 15, "O 2p": 8, "B 2p": 5, "the rest": 13}, "shares_of_the_highest_filled_state_percent": {"O 2p": 83, "Bi 6s": 13, "B 2p": 1, "the rest": 3}, "shares_of_the_lowest_empty_state_percent": {"Bi 6p": 58, "Y 4d": 19, "O 2p": 5, "B 2p": 5, "the rest": 13}}, "structure": {"cell": {"a": 5.052, "c": 16.888}, "sites": [["Y", "3a", 0, 0, 0], ["Bi", "3b", 0, 0, 0.5], ["B", "6c", 0, 0, 0.2512], ["O", "18f", 0.0155, 0.2802, 0.7485]], "relaxed_in": "r²SCAN", "starting_structure": "a calculated one, made by putting other elements into a structure from the Materials Project or the Crystallography Open Database and relaxing it with the learned potential PET-OMat"}, "ground_state": {"method": "r²SCAN", "program": "our DFT code", "energy_above_hull_meV_per_atom": 23, "magnetic_order": "none"}, "notes_on_the_results": {"notes": ["The remaining notes are on the crystal's structure and ground state.", "Without spin–orbit coupling, a wide gap in r²SCAN of an oxide of Bi is typically within about 10% of the measured edge of absorption."]}, "run_times": {"this_property": ["Our DFT code, r²SCAN single point with density of states (10 atoms, 6×6×6 k-mesh, 13×13×13 k-mesh for the density of states): 12 s on 16 vCPUs (AMD EPYC)."]}}